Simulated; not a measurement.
{"formula": "Bi2InO4Br", "space_group": "P4/mmm", "property": "orbital make-up of the electronic states", "method": {"name": "r²SCAN, with Löwdin's projections of the states", "program": "our DFT code", "known_error": "In our tests on 61 crystals, our DFT code and VASP agreed within 0.05 eV on a centre and 1 point on a share nine times in ten, but another choice of orbitals often changes a share by 10 to 60% of itself, and typically moves a centre by 0.1 eV, or by 0.3 for an early metal's d and 0.7 for a metal's p."}, "notes": ["Our DFT code projects the states on free atoms' orbitals, made orthogonal by Löwdin's method, and our own script averages over energy, so counts and shares are approximate.", "A shell's centre is the mean energy of the middle 80% of its filled states, over all its element's atoms, and its marks are the means around their 10% and 90% points. Its count includes its share of the bonds, so a formally empty shell has one too.", "What a shell has below the lowest energy that is counted, as in the 2s bands of N, O and F, is left out, so its count can be short.", "Energies are from the valence-band top, and states are counted down to −12 eV, or −17 for Bi 6s and In 5s. A shell may have gaps between its marks, so its centre is a mean and needn't be a level. Weight in a distant band can pull a mark far out, and the centre too.", "The shares of the highest filled and the lowest empty state are means over any states that are degenerate with them. Those within 0.3 eV can differ, since a flatter band nearby can outweigh that state.", "The rest of the states lies in shells that aren't named, such as most elements' outer s, or in no orbital, as between the atoms.", "These states are calculated without spin–orbit coupling, which would split Bi 6p, Br 4p and In 5p.", "The remaining notes are on the crystal's structure and ground state.", "The gap of an oxide of Zn, Cd, In or tetravalent Sn in r²SCAN is often half the real one.", "With spin–orbit coupling a gap in r²SCAN is usually too narrow, so it needn't be nearer the real one than the gap without."], "structure": {"cell": {"a": 3.823, "c": 9.25}, "sites": [["Bi", "2g", 0, 0, 0.2646], ["In", "1c", 0.5, 0.5, 0], ["O", "4i", 0, 0.5, 0.1427], ["Br", "1d", 0.5, 0.5, 0.5]], "relaxed_in": "r²SCAN", "starting_structure": "a calculated one, made by putting other elements into a structure from the Materials Project or the Crystallography Open Database and relaxing it with the learned potential PET-OMat"}, "values": {"filled_shells": {"Bi 6s": {"electrons_per_atom": 1.7, "centre_eV": -8.51, "lower_mark_eV": -10.2, "upper_mark_eV": -1.4}, "Bi 6p": {"electrons_per_atom": 1.5, "centre_eV": -3.54, "lower_mark_eV": -5.0, "upper_mark_eV": -1.5}, "In 5s": {"electrons_per_atom": 0.6, "centre_eV": -5.16, "lower_mark_eV": -6.6, "upper_mark_eV": -4.0}, "In 5p": {"electrons_per_atom": 0.7, "centre_eV": -3.61, "lower_mark_eV": -5.0, "upper_mark_eV": -2.0}, "O 2p": {"electrons_per_atom": 4.9, "centre_eV": -2.74, "lower_mark_eV": -5.6, "upper_mark_eV": -0.9}, "Br 4p": {"electrons_per_atom": 5.5, "centre_eV": -1.85, "lower_mark_eV": -3.7, "upper_mark_eV": -0.9}}, "shares_within_0.3_eV_of_the_valence_band_top_percent": {"O 2p": 56, "Br 4p": 23, "Bi 6s": 13, "Bi 6p": 6, "the rest": 1}, "shares_within_0.3_eV_of_the_conduction_band_bottom_percent": {"Bi 6p": 75, "Bi 6s": 3, "O 2p": 3, "Br 4p": 2, "the rest": 18}, "shares_of_the_highest_filled_state_percent": {"O 2p": 56, "Br 4p": 21, "Bi 6s": 15, "Bi 6p": 6, "the rest": 1}, "shares_of_the_lowest_empty_state_percent": {"Bi 6p": 78, "Bi 6s": 3, "the rest": 19}}, "ground_state": {"method": "r²SCAN", "program": "our DFT code", "energy_above_hull_meV_per_atom": 18, "magnetic_order": "none"}, "run_times": {"this_property": ["Our DFT code, r²SCAN single point with density of states (8 atoms, 147 k-points, 1,350-point k-mesh for the density of states): 11 s on 16 vCPUs (Intel Xeon)."]}}